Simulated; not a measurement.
{"formula": "TlSbO3", "space_group": "P-31c", "property": "relaxed structure and formation energy", "method": {"name": "r²SCAN+rVV10", "program": "our DFT code", "known_error": "On layered crystals in our tests, it missed measured formation enthalpies by 0.08 eV per atom and volumes by 1.9% on average. Its competing phases and elements may have used one too. Put on one zero, their energies agreed within 0.13 meV per atom in nine of ten, but about one magnetic run in fifty ended in another state."}, "notes": ["The values with spin–orbit coupling rest on a further run, with no atom moved. All the others leave it out. In our tests on six compounds, our DFT code and VASP differed by 0.01 eV per atom on average in the coupling's effect on the formation energy.", "The hull is built from a list of measured and predicted phases of these elements, in the same method. Most of those were relaxed by a learned potential and then loosely by DFT, which in a few left the potential's cell as it was.", "Without spin–orbit coupling, which lowers free atoms of Tl, Pb, Bi and Po, the cohesive energy is too high.", "A label such as Sb1 counts that element's sites, in the structure's order.", "The formation energy is relative to hcp Tl, rhombohedral Sb and O₂ molecules.", "The gap in r²SCAN+rVV10 is typically 20 to 30% too narrow, by our tests."], "values": {"formation_energy_eV_per_atom": -1.429, "energy_above_hull_meV_per_atom": 0, "cohesive_energy_eV_per_atom": 4.17, "band_gap_eV": 2.73, "gap_is_direct": false, "least_direct_gap_eV": 2.75, "density_g_per_cm3": 7.21, "volume_Å3_per_atom": 17.23, "magnetic_order": "none", "formation_energy_with_spin_orbit_eV_per_atom": -1.389, "band_gap_with_spin_orbit_eV": 2.66, "least_direct_gap_with_spin_orbit_eV": 2.7, "dimensions_of_bonding": 2, "is_polar": false, "nearest_neighbours_Å": {"Sb–O": 2.0, "Tl–O": 2.54}, "neighbours": {"Tl": "3 O at 2.54 Å [TlO₃ trigonal pyramid]", "Sb1": "6 O at 2.00 Å [SbO₆ octahedron, angles 79 to 98°]", "Sb2": "6 O at 2.00 Å [SbO₆ octahedron, angles 79 to 98°]", "O": "2 Sb at 2.00 Å (101° apart) and 1 Tl at 2.54 Å"}, "shortest_distances_of_other_pairs_Å": {"Sb–Sb": 3.07, "Tl–Tl": 3.54}, "lowest_mixture_of_other_formulas": [{"formula": "TlSb5O13", "space_group": "Cmcm", "share_of_atoms": 0.633, "formation_energy_eV_per_atom": -1.506, "structure_is_by_analogy": true}, {"formula": "Tl5SbO5", "space_group": "Cmc2_1", "share_of_atoms": 0.367, "formation_energy_eV_per_atom": -1.071, "structure_is_from": "the Materials Project"}], "energy_above_that_mixture_meV_per_atom": -82}, "measured": ["Measured on TlSbO3 (P6322): volume 17.40 Å³/atom (diffraction)."], "structure": {"cell": {"a": 5.322, "c": 14.044}, "sites": [["Tl", "4f", "1/3", "2/3", 0.5628], ["Sb", "2a", 0, 0, 0.25], ["Sb", "2c", "1/3", "2/3", 0.25], ["O", "12i", 0.0477, 0.3333, 0.1711]], "relaxed_in": "r²SCAN+rVV10", "before_relaxation": {"source": "a calculated one from the Open Quantum Materials Database", "space_group": "P-31c", "cell": {"a": 5.357, "c": 13.89}, "sites": [["Tl", "4f", "1/3", "2/3", 0.5589], ["Sb", "2a", 0, 0, 0.25], ["Sb", "2c", "1/3", "2/3", 0.25], ["O", "12i", 0.0487, 0.3333, 0.1686]]}}, "notes_on_the_results": {"notes": ["DFT reaches this structure both by itself and after a learned potential has taken the relaxation's first steps. No distortion of lower symmetry was looked for, except any that an order of spins or orbitals brings, so the crystal may be unstable against one.", "Through its 3 O, Tl shares corners with 6 Sb. Through its 6 O, each Sb shares edges with 3 Sb, and corners with 6 Tl.", "The strongest bonds, judged by their lengths, form layers, and the shortest contact between those is Tl–Tl at 3.54 Å.", "Another structure of this formula, one from the Materials Project in space group R-3, is level with the crystal, and has nearly the same volume.", "No moments survive from a start with parallel spins.", "The band gap is indirect, from Γ to a point near k = (0.13, 0, 0). At their nearest, the two edges' k-points lie 0.17 Å⁻¹ apart. The least direct gap lies at Γ. Here k is in the reciprocal axes of the conventional cell."]}, "run_times": {"relaxation_and_ground_state": ["Our DFT code, r²SCAN+rVV10 single point (20 atoms, 48 k-points, spin-polarised): 6 s on 16 vCPUs (AMD EPYC).", "Our DFT code, r²SCAN+rVV10 single point, 2 runs (20 atoms): 9 s (32 k-points) and 18 s (48 k-points, spin-polarised) on 4 vCPUs (AMD EPYC).", "Our DFT code, r²SCAN+rVV10 relaxation, 5 runs (20 atoms): from 6 s (48 k-points, 2 steps) to 11 s (32 k-points, 6 steps) on 16 vCPUs (AMD EPYC), summing to 48 s.", "Our DFT code, r²SCAN+rVV10 single point with band energies, 2 runs (20 atoms, 48 k-points): 7 s (bands at 15 k-points) and 10 s (bands at 37 k-points) on 16 vCPUs (AMD EPYC).", "Our DFT code, r²SCAN+rVV10+SOC single point with band energies (20 atoms, 32 k-points, bands at 9 k-points): 13 s on 16 vCPUs (AMD EPYC).", "Together these used 24 vCPU-minutes."]}}